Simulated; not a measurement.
{"formula": "Ca5PbCl12", "space_group": "C2/m", "property": "orbital make-up of the electronic states", "method": {"name": "r²SCAN+rVV10, with Löwdin's projections of the states", "program": "our DFT code", "known_error": "In our tests on 61 crystals, our DFT code and VASP agreed within 0.05 eV on a centre and 1 point on a share nine times in ten, but another choice of orbitals often changes a share by 10 to 60% of itself, and typically moves a centre by 0.1 eV, or by 0.3 for an early metal's d and 0.7 for a metal's p."}, "notes": ["Our DFT code projects the states on free atoms' orbitals, made orthogonal by Löwdin's method, and our own script averages over energy, so counts and shares are approximate.", "A shell's centre is the mean energy of the middle 80% of its filled states, over all its element's atoms, and its marks are the means around their 10% and 90% points. Its count includes its share of the bonds, so a formally empty shell has one too.", "Energies are from the valence-band top, and states are counted down to −17 eV. A shell may have gaps between its marks, so its centre is a mean and needn't be a level. Weight in a distant band can pull a mark far out, and the centre too.", "The shares of the highest filled and the lowest empty state are means over any states that are degenerate with them. Those within 0.3 eV can differ, since a flatter band nearby can outweigh that state.", "The rest of the states lies in shells that aren't named, such as most elements' outer s, or in no orbital, as between the atoms. Most metals' empty p shells aren't projected on, so their neighbours' counts and shares take in part of that weight.", "The empty d shell of Ca is projected on for the shares, and not for the counts.", "The d shell of Ca is wide enough to take in part of the neighbours' states, so its weight in the filled states can be too high.", "These states are calculated without spin–orbit coupling, which would split Pb 6p.", "The remaining notes are on the crystal's structure and ground state.", "Without spin–orbit coupling, the gap in r²SCAN+rVV10 of a halide of Tl or Pb is typically about 10% too narrow.", "With spin–orbit coupling a gap in r²SCAN+rVV10 is usually too narrow, so it needn't be nearer the real one than the gap without."], "values": {"filled_shells": {"Pb 6s": {"electrons_per_atom": 2.0, "centre_eV": -5.7, "lower_mark_eV": -7.3, "upper_mark_eV": -0.2}, "Pb 6p": {"electrons_per_atom": 1.3, "centre_eV": null, "lower_mark_eV": null, "upper_mark_eV": -1.9}, "Cl 3p": {"electrons_per_atom": 5.7, "centre_eV": -1.77, "lower_mark_eV": -2.7, "upper_mark_eV": -1.0}}, "shares_within_0.3_eV_of_the_valence_band_top_percent": {"Cl 3p": 74, "Pb 6s": 21, "Ca 3d": 4, "the rest": 1}, "shares_within_0.3_eV_of_the_conduction_band_bottom_percent": {"Pb 6p": 72, "Cl 3p": 13, "Ca 3d": 4, "the rest": 10}, "shares_of_the_highest_filled_state_percent": {"Cl 3p": 78, "Pb 6s": 18, "Ca 3d": 2, "the rest": 2}, "shares_of_the_lowest_empty_state_percent": {"Pb 6p": 75, "Cl 3p": 13, "the rest": 12}}, "structure": {"cell": {"a": 7.157, "b": 12.396, "c": 11.578, "beta": 101.89}, "sites": [["Ca", "2a", 0, 0, 0], ["Ca", "4g", 0, 0.3335, 0], ["Ca", "4h", 0, 0.1667, 0.5], ["Pb", "2d", 0, 0.5, 0.5], ["Cl", "4i", 0.1926, 0, 0.6268], ["Cl", "4i", 0.3745, 0, 0.1224], ["Cl", "8j", 0.1268, 0.1665, 0.8797], ["Cl", "8j", 0.2171, 0.3252, 0.6268]], "relaxed_in": "r²SCAN+rVV10", "starting_structure": "a calculated one from the Alexandria database"}, "ground_state": {"method": "r²SCAN+rVV10", "program": "our DFT code", "energy_above_hull_meV_per_atom": 41, "magnetic_order": "none"}, "notes_on_the_results": {"notes": ["Part of Pb 6p lies far down, among the s bands, which pull its lower mark down to −13.9 eV, and can pull its centre too, which comes out at −4.22 eV, so neither is given as a value."]}, "run_times": {"this_property": ["Our DFT code, r²SCAN+rVV10 single point with density of states, 2 runs (18 atoms, 48 k-points, 405-point k-mesh for the density of states): 35 to 90 s each on 16 vCPUs.", "Of these, the runs added for the analysis of the shells (methods run: r²SCAN+rVV10) used 9.3 vCPU-minutes.", "Of these, the runs added for the analysis of the band edges (methods run: r²SCAN+rVV10) used 24 vCPU-minutes.", "A calculation may also rest on runs that weren't added for it."]}}